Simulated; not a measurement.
{"formula": "Ba4InGa3", "space_group": "Pmm2", "property": "plasma frequency and Fermi velocity", "method": {"name": "r²SCAN", "program": "The DFT code and BoltzTraP2 26.3.1", "known_error": "In our tests on 28 metals, its plasma frequencies missed the measured ones by 13% in the median and were mostly too high, most of all in the magnets Fe and FeSn, at 1.7 and 2.6 times the measured."}, "notes": ["BoltzTraP2 interpolated the bands from 847 irreducible k-points. The sums over the Fermi surface are at 300 K, without spin–orbit coupling. The plasma frequency is Drude's, unscreened. All electrons are taken to have one mean free path λ, which isn't calculated. Correlations that make electrons heavier are left out.", "These are the figures of the magnetic order that is given, and can change much with that order."], "caution": "The crystal's structure or ground state is in some doubt; see the notes after the results.", "structure": {"cell": {"a": 4.641, "b": 5.187, "c": 12.282}, "sites": [["Ba", "1a", 0, 0, 0], ["Ba", "1b", 0, 0.5, 0.4863], ["Ba", "1c", 0.5, 0, 0.2759], ["Ba", "1d", 0.5, 0.5, 0.7796], ["In", "1a", 0, 0, 0.6925], ["Ga", "1b", 0, 0.5, 0.1893], ["Ga", "1c", 0.5, 0, 0.5696], ["Ga", "1d", 0.5, 0.5, 0.084]], "relaxed_in": "r²SCAN", "starting_structure": "a calculated one from the Alexandria database"}, "values": {"plasma_frequency_eV": 2.42, "rms_fermi_velocity_1e5_m_per_s": 3.24, "resistivity_times_mean_free_path_1e-16_ohm_m2": 28.9, "lowest_plasma_frequency_eV": 1.69, "highest_plasma_frequency_eV": 2.97, "resistivity_times_mean_free_path_along_best_axis_1e-16_ohm_m2": 20.1, "resistivity_times_mean_free_path_along_worst_axis_1e-16_ohm_m2": 52.3, "spin_polarisation_of_current_percent": -20}, "ground_state": {"method": "r²SCAN", "program": "dft", "energy_above_hull_meV_per_atom": 55, "magnetic_order": "ferromagnetic", "kind_of_order_is_decided_in_this_method": false}, "notes_on_the_results": {"notes": ["The plasma frequency is 2.97 eV along a, 2.43 along b and 1.69 along c, with a root mean square of 2.42.", "The resistivity times λ is 20.1 × 10⁻¹⁶ Ω m² along a, 28.4 along b and 52.3 along c, with a harmonic mean of 28.9.", "The mean plasma frequency is 1.53 eV for the majority spin and 1.88 eV for the minority spin, which add in squares. In these sums the two spins have 0.33 and 0.46 states per eV and atom, with root-mean-square velocities of 3.15 and 3.30 × 10⁵ m/s. With one relaxation time, the current's spin polarisation is 20%, in favour of the minority spin.", "The remaining notes are on the crystal's structure and ground state.", "The magnetic order is undecided, since the lowest states are too close to rank with confidence. DFT often gives a metal weak moments that the real one lacks, so this one's may not be real."]}, "run_times": {"this_property": ["r²SCAN single point with band energies, 7 runs (8 atoms, 288 k-points, spin-polarised): from 31 s (bands at 54 k-points) to 83 s (bands at 847 k-points) on 16 vCPUs (AMD EPYC), summing to 5.9 min.", "BoltzTraP2, band interpolation and Boltzmann transport, 4 runs (8 atoms, 12 bands): from 3 s (54 irreducible k-points) to 6 s (847 irreducible k-points) on 4 vCPUs (Intel Xeon), summing to 17 s.", "Together these used 96 vCPU-minutes."]}}